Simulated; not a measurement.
{"formula": "InRuF6", "space_group": "R-3", "property": "Bader charges", "method": {"name": "r²SCAN, with Bader's analysis of the density", "program": "our DFT code", "known_error": "In our tests on over 100 crystals, our DFT code's and VASP's mean charges of an element differed by 0.01 e in the median, and by about 0.3 e at most, in perchlorates, where our DFT code's match a calculation with all the electrons."}, "notes": ["A Bader charge is not an oxidation state: in a salt it's usually smaller, and in an alloy it also counts how the atoms share the space.", "Our own script averages the atoms' charges, and gives any maximum of the density on a bond between two like atoms of a non-metal or metalloid to those atoms.", "The remaining notes are on the crystal's structure and ground state.", "r²SCAN can choose the wrong magnetic order, or give one to a crystal that really has none."], "caution": "The crystal's structure or ground state is in some doubt; see the notes after the results.", "values": {"mean_charges_e": {"In": 2.23, "Ru": 1.87, "F": -0.68}, "mean_basin_volumes_Å3": {"In": 11.2, "Ru": 12.1, "F": 14.0}}, "structure": {"cell": {"a": 5.125, "c": 14.162}, "sites": [["In", "3a", 0, 0, 0], ["Ru", "3b", 0, 0, 0.5], ["F", "18f", 0.0106, 0.3561, 0.2488]], "relaxed_in": "r²SCAN", "starting_structure": "a calculated one from the Alexandria database"}, "ground_state": {"method": "r²SCAN", "program": "our DFT code", "energy_above_hull_meV_per_atom": 28, "magnetic_order": "ferromagnetic", "kind_of_order_is_decided_in_this_method": false}, "notes_on_the_results": {"notes": ["The remaining notes are on the crystal's structure and ground state.", "The magnetic order is undecided, since the lowest states are too close to rank with confidence.", "Without a U, the gap in r²SCAN of a compound with moments on an open d shell can be several times too narrow.", "The ground state leaves out spin–orbit coupling, which is strong on Ru, and can change or remove the moments, and with them the order and any gap."]}, "run_times": {"this_property": ["Our DFT code, r²SCAN single point with Bader charges (8 atoms, 8×8×8 k-mesh, spin-polarised): 14 s on 16 vCPUs (AMD EPYC)."]}}